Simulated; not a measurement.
{"formula": "Mn3Co4Ga", "space_group": "I4/mmm", "property": "plasma frequency and Fermi velocity", "method": {"name": "r²SCAN", "program": "The DFT code and BoltzTraP2 26.3.1", "known_error": "In our tests on 28 metals, its plasma frequencies missed the measured ones by 13% in the median and were mostly too high, most of all in the magnets Fe and FeSn, at 1.7 and 2.6 times the measured."}, "notes": ["BoltzTraP2 interpolated the bands from 3434 irreducible k-points. The sums over the Fermi surface are at 300 K, without spin–orbit coupling. The plasma frequency is Drude's, unscreened. All electrons are taken to have one mean free path λ, which isn't calculated. Correlations that make electrons heavier are left out.", "These are the figures of the magnetic order that is given, and can change much with that order.", "The remaining notes are on the crystal's structure and ground state.", "r²SCAN puts the magnetic metals Cr, Fe and Co too low in energy beside many of their compounds, so one that has been made can seem unstable, most of all where that element is among its competing phases.", "r²SCAN can give a metal moments that are too large, or that the real one lacks, and can choose the wrong order.", "r²SCAN's large moments on Mn made several metals' volumes over 5% too large in our tests."], "values": {"plasma_frequency_eV": 2.87, "rms_fermi_velocity_1e5_m_per_s": 2.5, "resistivity_times_mean_free_path_1e-16_ohm_m2": 16.9, "lowest_plasma_frequency_eV": 2.57, "highest_plasma_frequency_eV": 3.0, "resistivity_times_mean_free_path_along_best_axis_1e-16_ohm_m2": 15.1, "resistivity_times_mean_free_path_along_worst_axis_1e-16_ohm_m2": 22.0, "spin_polarisation_of_current_percent": 84}, "structure": {"cell": {"a": 4.003, "c": 11.417}, "sites": [["Mn", "2a", 0, 0, 0], ["Mn", "4e", 0, 0, 0.2513], ["Co", "8g", 0, 0.5, 0.1286], ["Ga", "2b", 0, 0, 0.5]], "relaxed_in": "r²SCAN", "starting_structure": "a calculated one from the Alexandria database"}, "ground_state": {"method": "r²SCAN", "program": "dft", "energy_above_hull_meV_per_atom": 46, "magnetic_order": "ferromagnetic"}, "notes_on_the_results": {"notes": ["The plasma frequency is 3.00 eV in the ab plane and 2.57 along c, with a root mean square of 2.87.", "The resistivity times λ is 15.1 × 10⁻¹⁶ Ω m² in the ab plane and 22.0 along c, with a harmonic mean of 16.9.", "The mean plasma frequency is 2.75 eV for the majority spin and 0.80 eV for the minority spin, which add in squares. In these sums the two spins have 0.49 and 0.08 states per eV and atom, with root-mean-square velocities of 2.60 and 1.86 × 10⁵ m/s. With one relaxation time, the current's spin polarisation is 84%, in favour of the majority spin."]}, "run_times": {"this_property": ["r²SCAN single point with band energies, 6 runs (8 atoms, 864 k-points, spin-polarised): from 10 s (bands at 87 k-points) to 24 s (bands at 491 k-points) on 16 vCPUs (AMD EPYC), summing to 1.7 min.", "r²SCAN single point with band energies, 9 runs (8 atoms, 864 k-points, spin-polarised): from 25 s (bands at 187 k-points) to 1.8 min (bands at 412 k-points) on 4 vCPUs, summing to 7.2 min.", "r²SCAN single point with band energies, 3 runs (8 atoms, 864 k-points, spin-polarised): from 3 s (bands at 320 k-points) to 4 s (bands at 490 k-points) on one H100 GPU, summing to 11 s.", "BoltzTraP2, band interpolation and Boltzmann transport, 4 runs (8 atoms): from 8 s (15 bands, 87 irreducible k-points) to 20 s (15 bands, 1,237 irreducible k-points) on 4 vCPUs (Intel Xeon), summing to 48 s.", "BoltzTraP2, band interpolation and Boltzmann transport (8 atoms, 15 bands, 3,434 irreducible k-points): 56 s on 32 vCPUs (Intel Xeon).", "Together these used 89 vCPU-minutes and 11 s of an H100."]}}